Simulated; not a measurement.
{"formula": "InCrSnF6", "space_group": "P3m1", "property": "band gap", "method": {"name": "HSE06, without phonons or spin–orbit coupling, but for the values that name the coupling", "program": "dft", "known_error": "In our tests on 44 magnetic insulators of 3d metals, HSE06 missed the measured gap, mostly an edge of absorption, by 0.7 eV on average, and was usually too wide."}, "notes": ["Excitations within a partly filled d shell can absorb light far below this gap.", "That is with the moments along c, and is only an estimate, since a magnet's band edges may be other states in the two methods.", "The remaining notes are on the crystal's structure and ground state.", "r²SCAN+U+rVV10 can choose the wrong magnetic order, or give one to a crystal that really has none."], "caution": "The crystal's structure or ground state is in some doubt; see the notes after the results.", "structure": {"cell": {"a": 5.739, "c": 4.878}, "sites": [["In", "1a", 0, 0, 0], ["Cr", "1b", "1/3", "2/3", 0.4353], ["Sn", "1c", "2/3", "1/3", 0.5207], ["F", "3d", 0.1749, 0.8251, 0.6472], ["F", "3d", 0.5016, 0.4984, 0.2263]], "relaxed_in": "r²SCAN+U+rVV10 (U = 1 eV on Cr)", "starting_structure": "a calculated one from the Alexandria database"}, "values": {"band_gap_eV": 3.5, "gap_type": "direct", "valence_top_at": "H", "conduction_bottom_at": "H", "least_direct_gap_eV": 3.5, "band_gap_with_spin_orbit_eV": 3.48, "sizes_of_the_largest_moments_within_atomic_spheres_μB": {"Cr": 2.41}}, "ground_state": {"method": "r²SCAN+U+rVV10", "program": "dft", "energy_above_hull_meV_per_atom": 69, "band_gap_eV": 2.66, "band_gap_with_spin_orbit_eV": 2.64, "magnetic_order": "ferromagnetic", "kind_of_order_is_decided_in_this_method": false}, "notes_on_the_results": {"notes": ["Both edges belong to the majority spin.", "The gap with spin–orbit coupling is HSE06's, less the 0.02 eV that the coupling takes from the gap in r²SCAN+U+rVV10 on this structure.", "The remaining notes are on the crystal's structure and ground state.", "The crystal's relaxation began in space group P3 with 9 atoms in the primitive cell, and ended within 0.03 Å of the higher symmetry of space group P3m1.", "The magnetic order is undecided, since the lowest states are too close to rank with confidence.", "The gap depends on the order: in r²SCAN+U+rVV10 and on the same k-points, another state, with opposed spins and no net moment, has a gap that is 0.14 eV wider."]}, "run_times": {"this_property": ["HSE06 single point with band energies (9 atoms, 80 k-points, bands at 3 k-points, spin-polarised): 47 s on 16 vCPUs (AMD EPYC)."]}}